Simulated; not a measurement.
{"formula": "RhCuGe2", "space_group": "Pmc2_1", "property": "Bader charges", "method": {"name": "r²SCAN, with Bader's analysis of the density", "program": "our DFT code", "known_error": "In our tests on over 100 crystals, our DFT code's and VASP's mean charges of an element differed by 0.01 e in the median, and by about 0.3 e at most, in perchlorates, where our DFT code's match a calculation with all the electrons."}, "notes": ["Sites are numbered by element in the order of the structure's list, and are given only where an element's atoms differ by 0.05 e or more.", "A Bader charge is not an oxidation state: in a salt it's usually smaller, and in an alloy it also counts how the atoms share the space.", "Our own script averages the atoms' charges, and gives any maximum of the density on a bond between two like atoms of a non-metal or metalloid to those atoms.", "Electrons between the atoms, as in an electride, count as an atom's unless the density has a maximum there."], "structure": {"cell": {"a": 3.504, "b": 6.082, "c": 5.611}, "sites": [["Rh", "2a", 0, 0.068, 0], ["Cu", "2b", 0.5, 0.4429, 0.0089], ["Ge", "2a", 0, 0.3251, 0.3282], ["Ge", "2b", 0.5, 0.1664, 0.6898]], "relaxed_in": "r²SCAN", "starting_structure": "a calculated one from the Open Quantum Materials Database"}, "values": {"mean_charges_e": {"Rh": -0.46, "Cu": 0.01, "Ge": 0.22}, "charges_of_unlike_sites_e": {"Ge1": 0.17, "Ge2": 0.27}, "mean_basin_volumes_Å3": {"Rh": 16.6, "Cu": 12.6, "Ge": 15.3}}, "ground_state": {"method": "r²SCAN", "program": "our DFT code", "energy_above_hull_meV_per_atom": 54, "magnetic_order": "none"}, "run_times": {"this_property": ["Our DFT code, r²SCAN single point with Bader charges (8 atoms, 672 k-points): 70 s on 4 vCPUs (Intel Xeon)."]}}